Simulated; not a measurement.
{"material": "ZrO2 with Er on 12.5% of the cation sites and compensating vacancies on 3.12% of the O sites, stress-free", "series": ["ZrO2 with 4 X on cation sites and 2 anion vacancies, in a cell of 32 formula units, stress-free: the element X changes", "Fluorite oxides with 4 Er on cation sites and 2 anion vacancies, in a cell of 32 formula units, stress-free: the host changes", "ZrO2 with 2n Er on cation sites and n anion vacancies, in a cell of 32 formula units, stress-free: the number n changes"], "method": "Plane-wave PAW DFT in our DFT code, with static nuclei, in a neutral periodic cell of 32 formula units, Zr28Er4O62. Structures were searched with the learned potential PET-MAD, which also proposed the steps, and relaxed on r²SCAN+rVV10's forces at the k-point (¼, ¼, ¼). Values in r²SCAN, PBEsol and LDA are each relaxed again in that functional, on its own lattice, and HSE06's are single points on the r²SCAN+rVV10 structures. Energies, gaps and charges are taken on four k-points that include Γ, after a search for lower electronic states, which also tries spin in the main method, and in the others if the gap is narrow. A gap is between the last filled and the first empty level there, a defect's included. The smooth cutoff is centred at 570 eV, or 510 eV in HSE06. The cell's edges are free and its angles held, but for the monoclinic phase's own. The polar phase's long axis is a, its polar and spacer layers alternate along b, and its polar axis is c. Space groups are those of the pure oxides. Each phase was tested for a plateau by relaxing its atoms further, towards 0.001 eV/Å, and then its cell if they moved, and any fall of over 0.5 meV per formula unit was kept. The cations are in one fixed quasi-random arrangement. The 4f shell of Er is held in the core. Coordinations are Hoppe's effective ones, with their weighted bond lengths. PET-MAD tried each compensating vacancy or guest anion on each site in turn, separately in each stress-free phase. With several such vacancies that reaches only a few of their arrangements, so a phase's lowest one may lie several to tens of meV per formula unit under the one that is given. The search for the tetragonal phase leans against forms in which Hf and Zr lose their eighth bond, and of two searches for a sevenfold phase, one that keeps it whole is preferred to one that half collapses. Two cells' levels are lined up by the mean electrostatic potential at their O atoms. There is no vibrational, surface or interface energy.", "known_errors": ["The checks against measurements give mean differences, for r²SCAN+rVV10 unless another method is named. Our marks were set beforehand. A value's is in brackets, and changes between compositions or stresses have to be within 50% of their size, with 80% going the right way.", "The polar phase's lattice constants, against measured ones of HfO2 with Ce, Y or Zr and of ZrO2: 0.6% off on 16 values (mark 1%). This met our marks.", "The HSE06 gap, against a film of Hf0.5Zr0.5O2: 6% too high on 1 value (mark 10%). This met our marks.", "The tetragonal phase's energy over the monoclinic's at 0 K, against the heats of that change in hot HfO2 and ZrO2: 28% too high on 2 values (mark 30%); the change is 98% off. This missed our marks.", "Whether the dopants with which one lab found a high remanent polarisation (Y, La, Sr, Ba, Nd, Sm and Er) favour polar over monoclinic HfO2, at 6.25%, more than those with a low one (Al, Ga, In, Mg, Co and Ni): 42 of 42 pairs go the right way. This met our marks. The order within either group wasn't tested.", "Which way HfO2's phases move with more Y, Sr, Ba, Mg or Ce, against experiment: 5 of 6 go the right way. This met our marks. The wrong one is Mg's.", "Other dopants weren't checked, nor the effects of vacancies or strain.", "VASP's r²SCAN+rVV10 differs by 6% on 23 energies (of 36 meV per formula unit on average).", "In undoped crystals, on 33 energies (of 47 meV per formula unit on average), the differences from the RPA are 6% for r²SCAN+rVV10, 33% for r²SCAN, 13% for PBEsol, 35% for LDA and 50% for HSE06.", "A doped cell's stress-free phases are searched twice, the second time harder. So a lower form may remain.", "Another quasi-random arrangement of the dopants changed 84 energies between phases by 24% on average, and 28 meV per formula unit at most."], "doubts": ["Some of these results are doubtful; see the notes after them."], "energy_over_the_polar_phase_meV_per_formula_unit": {"monoclinic (P2₁/c)": {"r²SCAN+rVV10": -30.4, "r²SCAN": -43.8, "PBEsol": -44.2, "LDA": -32.7, "HSE06": -55.1, "methods_agree_on_the_sign": "yes"}, "antipolar orthorhombic (Pbca)": {"r²SCAN+rVV10": -19.0, "r²SCAN": -15.0, "PBEsol": -15.8, "LDA": -19.2, "HSE06": -12.0, "methods_agree_on_the_sign": "yes"}, "tetragonal (P4₂/nmc)": {"r²SCAN+rVV10": -51.6, "r²SCAN": -41.3, "PBEsol": -46.7, "LDA": -71.2, "HSE06": -40.8, "methods_agree_on_the_sign": "yes"}}, "lowest_of_these": {"r²SCAN+rVV10": "tetragonal", "r²SCAN": "monoclinic", "PBEsol": "tetragonal", "LDA": "tetragonal", "HSE06": "monoclinic"}, "r²SCAN+rVV10_over_the_polar_phase_in_two_other_quasi_random_arrangements_searched_once_meV_per_formula_unit": [{"monoclinic": -7.3, "antipolar": -11.0, "tetragonal": -40.2}, {"monoclinic": -15.2, "antipolar": 0.3, "tetragonal": -34.9}], "changes": {"from": "ZrO2, stress-free", "the monoclinic (P2₁/c) phase's energy over the polar phase's, in meV per formula unit": {"r²SCAN+rVV10": 3.8, "r²SCAN": 6.6, "PBEsol": 8.5, "LDA": 6.8, "HSE06": 7.6, "methods_agree_on_the_sign": "yes"}, "the antipolar orthorhombic (Pbca) phase's energy over the polar phase's, in meV per formula unit": {"r²SCAN+rVV10": -5.2, "r²SCAN": -5.0, "PBEsol": -4.6, "LDA": -6.0, "HSE06": -4.6, "methods_agree_on_the_sign": "yes"}, "the tetragonal (P4₂/nmc) phase's energy over the polar phase's, in meV per formula unit": {"r²SCAN+rVV10": -78.4, "r²SCAN": -71.7, "PBEsol": -72.7, "LDA": -81.3, "HSE06": -72.5, "methods_agree_on_the_sign": "yes"}, "the polar phase's gap, in eV": {"r²SCAN+rVV10": -0.56, "r²SCAN": -0.49, "PBEsol": -0.44, "LDA": -0.49, "HSE06": -0.59, "methods_agree_on_the_sign": "yes"}, "the polar phase's last filled and first empty levels, in eV": {"HSE06": [0.01, -0.57]}}, "phases": {"polar orthorhombic (Pca2₁)": {"search": "PET-MAD relaxed 283 starts, of which 222 kept this phase, and r²SCAN+rVV10 refined 18.", "r²SCAN+rVV10": {"a_b_c_A": [5.281, 5.097, 5.148], "volume_per_cation_site_A3": 34.64, "by_element": {"Er": {"coordination": 6.8, "bond_A": 2.287, "bader_charge_e": 2.22}, "Zr": {"coordination": 6.5, "bond_A": 2.137, "bader_charge_e": 2.68}, "O": {"coordination": 3.3, "bond_A": 2.148, "bader_charge_e": -1.35}}, "mean_anion_shifts_from_fluorite_A": {"tetragonal_along_a": 0.315, "polar_along_c": 0.247, "antipolar_along_c": 0.239}, "rms_shift_from_the_pure_phase_A": 0.15}, "r²SCAN": {"a_b_c_A": [5.296, 5.109, 5.161]}, "PBEsol": {"a_b_c_A": [5.267, 5.086, 5.135]}, "LDA": {"a_b_c_A": [5.22, 5.051, 5.096]}, "gap_eV": {"r²SCAN+rVV10": 3.84, "r²SCAN": 3.91, "PBEsol": 3.43, "LDA": 3.41, "HSE06": 4.93}, "lowest_sites_found": [{"what": "anion vacancy", "bonded_sites": ["Zr", "Zr", "Zr"], "nearest_dopant_A": 3.5, "nearest_vacancy_A": 7.0}, {"what": "anion vacancy", "bonded_sites": ["Zr", "Zr", "Zr"], "nearest_dopant_A": 4.4, "nearest_vacancy_A": 7.0}]}, "monoclinic (P2₁/c)": {"search": "PET-MAD relaxed 171 starts, of which 170 kept this phase, and r²SCAN+rVV10 refined 18.", "r²SCAN+rVV10": {"a_b_c_A": [5.327, 5.175, 5.234], "angles_deg": [90.0, 90.0, 98.9], "volume_per_cation_site_A3": 35.63, "by_element": {"Er": {"coordination": 6.6, "bond_A": 2.269, "bader_charge_e": 2.21}, "Zr": {"coordination": 6.5, "bond_A": 2.135, "bader_charge_e": 2.67}, "O": {"coordination": 3.4, "bond_A": 2.147, "bader_charge_e": -1.35}}}, "r²SCAN": {"a_b_c_A": [5.352, 5.194, 5.238], "angles_deg": [90.0, 90.0, 99.1]}, "PBEsol": {"a_b_c_A": [5.323, 5.173, 5.22], "angles_deg": [90.0, 90.0, 99.4]}, "LDA": {"a_b_c_A": [5.271, 5.13, 5.184], "angles_deg": [90.0, 90.0, 99.2]}, "gap_eV": {"r²SCAN+rVV10": 3.95, "r²SCAN": 3.98, "PBEsol": 3.49, "LDA": 3.46, "HSE06": 5.04}, "last_filled_and_first_empty_levels'_shifts_from_the_polar_phase_eV": {"HSE06": [-0.05, 0.06]}, "lowest_sites_found": [{"what": "anion vacancy", "bonded_sites": ["Er", "Zr", "Zr"], "nearest_dopant_A": 2.1, "nearest_vacancy_A": 5.5}, {"what": "anion vacancy", "bonded_sites": ["Zr", "Zr", "Zr"], "nearest_dopant_A": 3.6, "nearest_vacancy_A": 5.5}]}, "antipolar orthorhombic (Pbca)": {"search": "PET-MAD relaxed 171 starts, of which 171 kept this phase, and r²SCAN+rVV10 refined 18.", "r²SCAN+rVV10": {"a_b_c_A": [5.257, 5.09, 5.134], "volume_per_cation_site_A3": 34.35, "by_element": {"Er": {"coordination": 6.6, "bond_A": 2.266, "bader_charge_e": 2.21}, "Zr": {"coordination": 6.6, "bond_A": 2.142, "bader_charge_e": 2.68}, "O": {"coordination": 3.4, "bond_A": 2.152, "bader_charge_e": -1.35}}}, "r²SCAN": {"a_b_c_A": [5.269, 5.103, 5.149]}, "PBEsol": {"a_b_c_A": [5.246, 5.079, 5.122]}, "LDA": {"a_b_c_A": [5.202, 5.044, 5.08]}, "gap_eV": {"r²SCAN+rVV10": 4.18, "r²SCAN": 4.21, "PBEsol": 3.71, "LDA": 3.7, "HSE06": 5.3}, "last_filled_and_first_empty_levels'_shifts_from_the_polar_phase_eV": {"HSE06": [-0.07, 0.29]}, "lowest_sites_found": [{"what": "anion vacancy", "bonded_sites": ["Er", "Zr", "Zr"], "nearest_dopant_A": 2.1, "nearest_vacancy_A": 3.0}, {"what": "anion vacancy", "bonded_sites": ["Zr", "Zr", "Zr"], "nearest_dopant_A": 3.6, "nearest_vacancy_A": 3.0}]}, "tetragonal (P4₂/nmc)": {"search": "PET-MAD relaxed 171 starts, of which 171 kept this phase, and r²SCAN+rVV10 refined 18.", "r²SCAN+rVV10": {"a_b_c_A": [5.122, 5.121, 5.153], "volume_per_cation_site_A3": 33.79, "by_element": {"Er": {"coordination": 7.8, "bond_A": 2.324, "bader_charge_e": 2.23}, "Zr": {"coordination": 6.8, "bond_A": 2.156, "bader_charge_e": 2.69}, "O": {"coordination": 3.5, "bond_A": 2.174, "bader_charge_e": -1.36}}, "rms_shift_from_the_pure_phase_A": 0.2, "share_of_Hf_and_Zr_with_eight_bonds_of_those_that_vacancies_allow": 0.9}, "r²SCAN": {"a_b_c_A": [5.135, 5.134, 5.171]}, "PBEsol": {"a_b_c_A": [5.109, 5.107, 5.136]}, "LDA": {"a_b_c_A": [5.067, 5.063, 5.084]}, "gap_eV": {"r²SCAN+rVV10": 4.41, "r²SCAN": 4.42, "PBEsol": 3.88, "LDA": 3.86, "HSE06": 5.55}, "last_filled_and_first_empty_levels'_shifts_from_the_polar_phase_eV": {"HSE06": [-0.03, 0.59]}, "lowest_sites_found": [{"what": "anion vacancy", "bonded_sites": ["Zr", "Zr", "Zr", "Zr"], "nearest_dopant_A": 4.2, "nearest_vacancy_A": 6.3}, {"what": "anion vacancy", "bonded_sites": ["Zr", "Zr", "Zr", "Zr"], "nearest_dopant_A": 4.2, "nearest_vacancy_A": 6.3}]}, "non-polar orthorhombic (Pbcn)": {"search": "PET-MAD relaxed 387 starts, of which 0 kept this phase, and r²SCAN+rVV10 refined 2.", "not_found": "In r²SCAN+rVV10 it relaxed to a structure nearer to the tetragonal phase. It ended 0.14 Å rms from the pure tetragonal phase, with 0 atoms over 0.7 Å from its sites, and 9% of the way to the antipolar phase. That end lies at -24.3 meV per formula unit from the polar phase."}}, "r²SCAN+rVV10_structure_of_the_polar_phase": {"cell_A": [[10.562, 0.0, 0.0], [0.0, 10.195, 0.0], [0.0, 0.0, 10.296]], "fractional_positions": {"Er": "0.0103 0.0067 0.0061; 0.2367 0.5105 0.2575; 0.5067 0.5121 0.5034; 0.4870 0.7439 0.7516", "Zr": "0.0193 0.0049 0.5004; 0.0044 0.2341 0.2562; 0.9873 0.2394 0.7528; 0.0147 0.5048 0.9994; 0.0104 0.5053 0.5039; 0.9840 0.7404 0.2505; 0.9830 0.7392 0.7527; 0.2391 0.0031 0.2498; 0.2345 0.0082 0.7510; 0.2660 0.2384 0.9991; 0.2702 0.2408 0.5015; 0.2338 0.5060 0.7528; 0.2619 0.7372 0.9989; 0.2456 0.7395 0.5170; 0.5138 0.0043 0.9972; 0.5287 0.0318 0.5065; 0.4832 0.2415 0.2426; 0.4846 0.2474 0.7526; 0.5183 0.5055 0.9945; 0.4863 0.7387 0.2311; 0.7346 0.0108 0.2484; 0.7359 0.0062 0.7448; 0.7563 0.2334 0.9839; 0.7726 0.2470 0.4937; 0.7254 0.5265 0.2602; 0.7353 0.5078 0.7449; 0.7666 0.7383 0.9929; 0.7637 0.7464 0.5021", "O": "0.1420 0.1419 0.1304; 0.1262 0.1413 0.3800; 0.1372 0.1392 0.6261; 0.1183 0.1455 0.8737; 0.0542 0.4034 0.1750; 0.1766 0.4049 0.4419; 0.0652 0.4050 0.6819; 0.1798 0.4049 0.9317; 0.1258 0.6485 0.1251; 0.1045 0.6426 0.3842; 0.1251 0.6367 0.6319; 0.1152 0.6386 0.8760; 0.0685 0.9098 0.1945; 0.1915 0.9075 0.4270; 0.0738 0.8978 0.6683; 0.1823 0.8987 0.9174; 0.3869 0.1016 0.1238; 0.3787 0.0913 0.3758; 0.3904 0.1168 0.6255; 0.3662 0.1028 0.8746; 0.3265 0.3368 0.1690; 0.4223 0.3392 0.4102; 0.3183 0.3422 0.6770; 0.4328 0.3381 0.9277; 0.3904 0.6013 0.1249; 0.3690 0.6602 0.3815; 0.3649 0.6073 0.6301; 0.3635 0.6000 0.8815; 0.3190 0.8390 0.1787; 0.3269 0.8599 0.6558; 0.4293 0.8382 0.9414; 0.6356 0.1374 0.1185; 0.6260 0.1517 0.3709; 0.6393 0.1528 0.6207; 0.6140 0.1382 0.8691; 0.5966 0.3956 0.1677; 0.6852 0.4084 0.4203; 0.5686 0.4096 0.6859; 0.6818 0.4013 0.9206; 0.6305 0.6451 0.1214; 0.6169 0.6525 0.3658; 0.6400 0.6440 0.6221; 0.6225 0.6344 0.8778; 0.5688 0.9095 0.1767; 0.6654 0.9061 0.4186; 0.5766 0.9180 0.6632; 0.6781 0.9019 0.9175; 0.8755 0.1479 0.1324; 0.8730 0.1033 0.3757; 0.8894 0.1068 0.6241; 0.8597 0.1067 0.8714; 0.9276 0.3477 0.4080; 0.8226 0.3445 0.6675; 0.9258 0.3394 0.9305; 0.8749 0.5985 0.1288; 0.8615 0.6125 0.3796; 0.8831 0.6087 0.6261; 0.8668 0.5993 0.8748; 0.8227 0.8514 0.1670; 0.9282 0.8452 0.4265; 0.8214 0.8441 0.6733; 0.9263 0.8320 0.9210"}}, "notes_on_the_results": {"doubts": ["Of two searches for the stress-free polar phase, before any neutral vacancy was added, the less distorted cell was kept, which lay 14% of the way to another phase or variant. The other, at 28%, was 19 meV per formula unit lower in r²SCAN+rVV10."]}, "run_times": ["one phase's search with PET-MAD, and its r²SCAN+rVV10 relaxations in our DFT code, 20 runs (94 atoms): 467 to 5,075 s each on 8 vCPUs (AMD EPYC).", "tighter r²SCAN+rVV10 relaxations of the phases in our DFT code, 12 runs (94 atoms): 54 to 570 s each on 8 vCPUs (AMD EPYC, Intel Xeon).", "r²SCAN+rVV10 single points in our DFT code, with a search for lower electronic states and Bader charges (94 atoms): 467 s on 16 vCPUs (AMD EPYC).", "the phases, bands and saddle relaxed again in r²SCAN, in our DFT code, with steps from PET-MAD (94 atoms): 165 s on 8 vCPUs (AMD EPYC).", "tighter r²SCAN relaxations of the phases in our DFT code (94 atoms): 578 s on 8 vCPUs (Intel Xeon).", "r²SCAN single points in our DFT code, with a search for lower electronic states (94 atoms): 199 s on 16 vCPUs (AMD EPYC).", "the phases, bands and saddle relaxed again in PBEsol, in our DFT code, with steps from PET-MAD (94 atoms): 108 s on 8 vCPUs (AMD EPYC).", "tighter PBEsol relaxations of the phases in our DFT code (94 atoms): 679 s on 8 vCPUs (Intel Xeon).", "PBEsol single points in our DFT code, with a search for lower electronic states (94 atoms): 82 s on 16 vCPUs (AMD EPYC).", "the phases, bands and saddle relaxed again in LDA, in our DFT code, with steps from PET-MAD (94 atoms): 196 s on 8 vCPUs (AMD EPYC).", "tighter LDA relaxations of the phases in our DFT code (94 atoms): 103 s on 8 vCPUs (AMD EPYC).", "LDA single points in our DFT code, with a search for lower electronic states (94 atoms): 60 s on 16 vCPUs (AMD EPYC).", "HSE06 single points in our DFT code, with a search for lower electronic states (94 atoms): 34 s on one H200.", "r²SCAN+rVV10 single points in our DFT code, with a search for lower electronic states, 2 runs (94 atoms): 77 to 128 s each on 16 vCPUs (AMD EPYC)."]}